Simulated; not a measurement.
{"material": "amorphous Al₀.₆Si₀.₄O₀.₃₈N₀.₈₈ on 4H-SiC", "family": "amorphous insulators on GaN and silicon carbide", "design": {"channel": "4H-SiC", "host": "Al", "guest": "Si", "share": 0.4, "nitrogen": 0.7}, "what": "one cell of amorphous Al₀.₆Si₀.₄O₀.₃₈N₀.₈₈", "formula": "Al35N51O22Si23", "method": "Quenched from the melt with the learned potential PET-MAD, which also gave the vibrations, and relaxed with its cell in r²SCAN (our DFT code). The gap with vibrations is from one snapshot, so its difference from the gap at rest is noisy. A gap is at Γ. It passes over one filled level for every 20 anions, and up to as many empty ones that are spread over fewer than ten atoms. The optical permittivity is from r²SCAN in VASP.", "check_against_measurements": {"summary": "Barriers for holes were compared with 18 photoemission values from three groups, mostly of simple oxides on GaN. A change of insulator within one group's values was 0.63 eV off, against 1.03 eV for predicting no change, but among the metal oxides alone it was hardly better than predicting no change. Barriers for electrons failed the same check (1.6 eV off, no better than no change), and oxynitrides, the interface's own dipole and the other properties are unchecked.", "properties": {"barrier for holes": {"bar": "missed, with an error in a change of 0.63 eV, where 0.5 was allowed and predicting no change gives 1.03", "least_change_taken_as_resolved": "0.65 eV"}}, "failed": {"barrier for electrons": "an error in a change of 1.63 eV, against a bar of 0.50 and 1.60 for predicting no change"}}, "known_limit": "Against 12 measured cases on GaN and SiC, ten of this method's conduction edges were within about 0.8 eV, as often high as low. MgO's was about 3 eV too low, and that of an oxide of Al and Ti 1.5 eV too high. So a change in the barrier for electrons between insulators was no better than predicting none.", "caveats": ["By our own rule, a cell is partly crystallised if its cations' strongest Bragg peak is over half a perfect crystal's. Glassy ones have 0.15 to 0.4 of it, and some lie between.", "The hybrid's gaps of these glasses can miss those of real films by about 2 eV either way. Silica's is 9.9 eV against a measured 8.9 (Afanas'ev and Stesmans, 2000), and MgO's barriers on GaN are 2.3 eV for holes and 0.1 for electrons, against a measured 1.2 and 2.8 (Supardan and colleagues, 2019)."], "quench_ps": 13.8, "partly_crystallised": false, "density_g_cm3": 2.955, "optical_permittivity_zz": 3.682, "gap_ev": {"r2scan": 3.212, "hse06": 4.069, "dielectric_dependent_pbe0": 4.997, "dielectric_dependent_pbe0_with_vibrations": 4.942}, "cations": {"Al": {"anions_around": 4.114, "median_bond_angstrom": 1.872}, "Si": {"anions_around": 4.043, "median_bond_angstrom": 1.723}}, "largest_force_left_ev_angstrom": 0.02, "structure_from_learned_potential": {"lattice_angstrom": [[11.44, 0.0, 0.0], [0.0, 11.44, 0.0], [0.0, 0.0, 11.44]], "sites_fractional": [["O", 0.8336, 0.8625, 0.5149], ["N", 0.4248, 0.4382, 0.2434], ["Al", 0.5653, 0.9423, 0.8745], ["N", 0.4519, 0.3795, 0.7454], ["O", 0.5537, 0.0417, 0.9853], ["Al", 0.6807, 0.8933, 0.2276], ["O", 0.9324, 0.0369, 0.4229], ["Si", 0.3288, 0.8184, 0.6431], ["N", 0.2357, 0.2982, 0.6251], ["Al", 0.7951, 0.0938, 0.4925], ["N", 0.3207, 0.588, 0.3971], ["Al", 0.0209, 0.5664, 0.4233], ["O", 0.8063, 0.2291, 0.4176], ["Al", 0.8731, 0.9203, 0.6649], ["O", 0.6207, 0.0384, 0.2259], ["Al", 0.2932, 0.9957, 0.8618], ["N", 0.9762, 0.3256, 0.6059], ["Si", 0.355, 0.3917, 0.6279], ["Al", 0.0531, 0.9311, 0.0218], ["N", 0.5517, 0.2303, 0.3535], ["Al", 0.4419, 0.2799, 0.2172], ["Al", 0.2106, 0.9607, 0.1882], ["Al", 0.4199, 0.7571, 0.8798], ["Al", 0.8202, 0.7198, 0.5782], ["O", 0.415, 0.5986, 0.9104], ["O", 0.8166, 0.8902, 0.2888], ["Al", 0.4235, 0.8488, 0.3664], ["N", 0.0412, 0.6396, 0.7927], ["N", 0.8414, 0.457, 0.7526], ["Si", 0.827, 0.5077, 0.2779], ["Al", 0.1915, 0.262, 0.2904], ["N", 0.1386, 0.4884, 0.5046], ["N", 0.5993, 0.6245, 0.1155], ["N", 0.1314, 0.5938, 0.0185], ["N", 0.5866, 0.7721, 0.8935], ["N", 0.4131, 0.8854, 0.5341], ["O", 0.701, 0.8349, 0.0923], ["N", 0.3092, 0.4286, 0.9834], ["Al", 0.5401, 0.0136, 0.588], ["Al", 0.8327, 0.5219, 0.0041], ["Si", 0.0244, 0.3148, 0.9273], ["Si", 0.7872, 0.3475, 0.8443], ["N", 0.0331, 0.8228, 0.3832], ["Si", 0.4347, 0.2427, 0.4526], ["Si", 0.2399, 0.1566, 0.0084], ["Al", 0.7066, 0.3236, 0.1032], ["Al", 0.9486, 0.1955, 0.7036], ["N", 0.6494, 0.0321, 0.467], ["N", 0.6012, 0.0147, 0.7329], ["N", 0.8923, 0.5341, 0.1503], ["N", 0.261, 0.8485, 0.3155], ["N", 0.4327, 0.1365, 0.5517], ["N", 0.3152, 0.2309, 0.1153], ["Si", 0.1089, 0.702, 0.9164], ["Al", 0.9412, 0.296, 0.3639], ["Si", 0.111, 0.3456, 0.542], ["N", 0.2898, 0.1843, 0.8621], ["O", 0.9699, 0.4462, 0.9501], ["N", 0.0921, 0.2536, 0.4187], ["O", 0.4115, 0.9085, 0.8883], ["Si", 0.673, 0.5671, 0.4686], ["N", 0.1327, 0.101, 0.2424], ["Si", 0.5681, 0.078, 0.3551], ["N", 0.7829, 0.6598, 0.9358], ["Si", 0.8491, 0.1253, 0.9728], ["Al", 0.6865, 0.6811, 0.7919], ["Si", 0.2307, 0.3529, 0.0855], ["O", 0.4344, 0.0117, 0.3471], ["Si", 0.4329, 0.4922, 0.3866], ["Si", 0.0263, 0.1543, 0.1436], ["N", 0.0281, 0.883, 0.6502], ["O", 0.3335, 0.6158, 0.1239], ["Al", 0.9011, 0.7393, 0.8536], ["N", 0.6996, 0.4276, 0.5306], ["N", 0.5502, 0.5742, 0.3917], ["N", 0.212, 0.7344, 0.5715], ["N", 0.7323, 0.4049, 0.9705], ["O", 0.256, 0.7239, 0.9112], ["N", 0.2586, 0.9327, 0.7182], ["N", 0.1787, 0.0101, 0.5043], ["N", 0.1112, 0.2498, 0.0355], ["Si", 0.1827, 0.2346, 0.7512], ["N", 0.0928, 0.1181, 0.7208], ["Al", 0.0809, 0.0912, 0.4037], ["Al", 0.6862, 0.3247, 0.3937], ["Al", 0.8675, 0.4483, 0.5877], ["Al", 0.0502, 0.54, 0.1479], ["N", 0.1005, 0.8551, 0.1484], ["N", 0.7585, 0.6183, 0.3496], ["N", 0.9049, 0.2373, 0.874], ["O", 0.4115, 0.7328, 0.7248], ["N", 0.3271, 0.5358, 0.644], ["Al", 0.3754, 0.3275, 0.8744], ["Al", 0.4413, 0.5649, 0.7518], ["N", 0.7619, 0.1791, 0.0736], ["Al", 0.0017, 0.4823, 0.788], ["N", 0.1052, 0.6264, 0.2778], ["N", 0.9454, 0.6231, 0.5592], ["Al", 0.169, 0.8523, 0.4595], ["O", 0.5628, 0.8086, 0.2977], ["N", 0.9652, 0.0628, 0.0443], ["O", 0.9526, 0.2457, 0.2188], ["Al", 0.3387, 0.0279, 0.489], ["Si", 0.2801, 0.5855, 0.9884], ["O", 0.3332, 0.2331, 0.346], ["N", 0.1105, 0.35, 0.8146], ["Al", 0.6191, 0.1197, 0.0877], ["N", 0.8086, 0.7826, 0.7299], ["O", 0.681, 0.6647, 0.5707], ["Si", 0.1138, 0.7748, 0.265], ["N", 0.2185, 0.011, 0.0135], ["O", 0.5986, 0.553, 0.7481], ["O", 0.5576, 0.2637, 0.1149], ["Si", 0.1322, 0.9879, 0.6566], ["Si", 0.7131, 0.11, 0.7541], ["Al", 0.0545, 0.7184, 0.6489], ["Si", 0.2501, 0.5866, 0.5289], ["N", 0.0191, 0.8193, 0.9212], ["Si", 0.9059, 0.8928, 0.3933], ["O", 0.7793, 0.0487, 0.8726], ["Al", 0.4692, 0.5374, 0.1234], ["N", 0.8319, 0.0839, 0.6529], ["N", 0.4299, 0.383, 0.4961], ["Al", 0.6188, 0.66, 0.2742], ["Al", 0.6201, 0.3989, 0.6918], ["N", 0.1705, 0.4131, 0.2054], ["N", 0.6936, 0.2625, 0.7597], ["O", 0.7262, 0.3924, 0.2525], ["Si", 0.6651, 0.7216, 0.0163], ["N", 0.917, 0.4498, 0.3827], ["Al", 0.2525, 0.5509, 0.258]]}, "structure_after_r2scan": {"lattice_angstrom": [[11.579, -0.027, 0.143], [-0.027, 11.338, 0.129], [0.143, 0.129, 11.375]], "sites_fractional": [["O", 0.8364, 0.8644, 0.5149], ["N", 0.4227, 0.4436, 0.2384], ["Al", 0.5629, 0.9442, 0.88], ["N", 0.4533, 0.3794, 0.7418], ["O", 0.5488, 0.0376, 0.9945], ["Al", 0.6877, 0.8936, 0.231], ["O", 0.9353, 0.0398, 0.4241], ["Si", 0.3267, 0.8168, 0.6435], ["N", 0.2362, 0.298, 0.6234], ["Al", 0.7945, 0.0912, 0.4946], ["N", 0.3203, 0.5902, 0.3937], ["Al", 0.0226, 0.5658, 0.4241], ["O", 0.8057, 0.2294, 0.4214], ["Al", 0.8738, 0.9191, 0.6651], ["O", 0.6269, 0.0378, 0.2298], ["Al", 0.2919, 0.9943, 0.8613], ["N", 0.9753, 0.3199, 0.5994], ["Si", 0.3561, 0.391, 0.6252], ["Al", 0.0502, 0.9286, 0.023], ["N", 0.5538, 0.2315, 0.3542], ["Al", 0.4393, 0.2833, 0.2136], ["Al", 0.2105, 0.9601, 0.1832], ["Al", 0.4238, 0.7566, 0.8787], ["Al", 0.8201, 0.7188, 0.578], ["O", 0.4187, 0.5984, 0.9143], ["O", 0.8233, 0.894, 0.2885], ["Al", 0.4247, 0.8502, 0.3646], ["N", 0.0393, 0.6407, 0.7917], ["N", 0.8446, 0.4556, 0.7492], ["Si", 0.8276, 0.5072, 0.2796], ["Al", 0.1961, 0.2583, 0.2857], ["N", 0.1384, 0.4902, 0.5077], ["N", 0.5971, 0.6281, 0.1166], ["N", 0.1291, 0.5927, 0.0186], ["N", 0.5879, 0.7751, 0.896], ["N", 0.4114, 0.8837, 0.5329], ["O", 0.7062, 0.8364, 0.0941], ["N", 0.2999, 0.4304, 0.9739], ["Al", 0.5389, 0.0162, 0.5924], ["Al", 0.8347, 0.5214, 0.007], ["Si", 0.0216, 0.3139, 0.926], ["Si", 0.7881, 0.3475, 0.8457], ["N", 0.0379, 0.8277, 0.3841], ["Si", 0.4347, 0.2424, 0.4505], ["Si", 0.2376, 0.1576, 0.0068], ["Al", 0.7055, 0.3226, 0.1066], ["Al", 0.949, 0.1932, 0.7037], ["N", 0.6492, 0.0328, 0.471], ["N", 0.6002, 0.0181, 0.7369], ["N", 0.8956, 0.5336, 0.1514], ["N", 0.2636, 0.8503, 0.3114], ["N", 0.4309, 0.1356, 0.5532], ["N", 0.3112, 0.2339, 0.1119], ["Si", 0.1065, 0.7005, 0.914], ["Al", 0.9434, 0.2944, 0.3698], ["Si", 0.1128, 0.3441, 0.5405], ["N", 0.2863, 0.1856, 0.8591], ["O", 0.9677, 0.4453, 0.9485], ["N", 0.0967, 0.2542, 0.4164], ["O", 0.4104, 0.9085, 0.8876], ["Si", 0.6709, 0.5674, 0.4687], ["N", 0.1321, 0.0995, 0.2413], ["Si", 0.5711, 0.0786, 0.3572], ["N", 0.782, 0.6605, 0.9381], ["Si", 0.8479, 0.1227, 0.9766], ["Al", 0.6871, 0.6807, 0.7959], ["Si", 0.2246, 0.3548, 0.0806], ["O", 0.4389, 0.0135, 0.3474], ["Si", 0.4324, 0.4951, 0.3827], ["Si", 0.0243, 0.1529, 0.1469], ["N", 0.0268, 0.8836, 0.6521], ["O", 0.3286, 0.6177, 0.1193], ["Al", 0.9015, 0.7393, 0.8532], ["N", 0.6973, 0.4265, 0.5328], ["N", 0.549, 0.5749, 0.3952], ["N", 0.2117, 0.7346, 0.5716], ["N", 0.7343, 0.4056, 0.9723], ["O", 0.2541, 0.7183, 0.9023], ["N", 0.2556, 0.9294, 0.72], ["N", 0.1814, 0.0107, 0.5048], ["N", 0.1088, 0.2499, 0.0347], ["Si", 0.1805, 0.2344, 0.7505], ["N", 0.0921, 0.1165, 0.7228], ["Al", 0.0834, 0.0908, 0.4044], ["Al", 0.6858, 0.323, 0.3973], ["Al", 0.8684, 0.4456, 0.5823], ["Al", 0.051, 0.5396, 0.1516], ["N", 0.1025, 0.8522, 0.147], ["N", 0.756, 0.6179, 0.3464], ["N", 0.9039, 0.2353, 0.8749], ["O", 0.4122, 0.7323, 0.724], ["N", 0.3289, 0.5361, 0.6424], ["Al", 0.3729, 0.3281, 0.8714], ["Al", 0.4423, 0.5644, 0.7495], ["N", 0.7606, 0.1775, 0.0766], ["Al", 0.9997, 0.4834, 0.7865], ["N", 0.1059, 0.6247, 0.2807], ["N", 0.9462, 0.6255, 0.5568], ["Al", 0.174, 0.8542, 0.4563], ["O", 0.5652, 0.8098, 0.2991], ["N", 0.9638, 0.0615, 0.0481], ["O", 0.952, 0.2438, 0.2235], ["Al", 0.3405, 0.028, 0.4886], ["Si", 0.2758, 0.5861, 0.9849], ["O", 0.3364, 0.231, 0.342], ["N", 0.1054, 0.3498, 0.8095], ["Al", 0.6186, 0.1179, 0.0898], ["N", 0.8086, 0.7803, 0.7299], ["O", 0.6824, 0.6655, 0.5683], ["Si", 0.1161, 0.7738, 0.266], ["N", 0.2181, 0.0109, 0.0132], ["O", 0.5988, 0.5539, 0.7514], ["O", 0.5571, 0.262, 0.116], ["Si", 0.132, 0.9863, 0.6582], ["Si", 0.7136, 0.1097, 0.7581], ["Al", 0.053, 0.7193, 0.6452], ["Si", 0.2508, 0.5869, 0.5284], ["N", 0.0177, 0.8184, 0.9214], ["Si", 0.9108, 0.8958, 0.3926], ["O", 0.7768, 0.047, 0.8784], ["Al", 0.4663, 0.5461, 0.1146], ["N", 0.8318, 0.0825, 0.6557], ["N", 0.4266, 0.3829, 0.491], ["Al", 0.618, 0.66, 0.2736], ["Al", 0.6207, 0.3993, 0.6936], ["N", 0.1696, 0.4129, 0.2039], ["N", 0.6944, 0.2633, 0.7639], ["O", 0.7282, 0.3918, 0.2545], ["Si", 0.6667, 0.7253, 0.0182], ["N", 0.9158, 0.4505, 0.3869], ["Al", 0.2541, 0.5485, 0.2563]]}, "run_times": ["r²SCAN and HSE06 on the channel's crystal in our DFT code (8 atoms): 8 s on 16 vCPUs (Intel Xeon).", "melt, quench and vibrations of the glass with PET-MAD, 6 runs (131 atoms): 1,250 to 4,583 s each on 4 vCPUs (AMD EPYC, Intel Xeon).", "r²SCAN relaxation of the glass in our DFT code, 6 runs (131 atoms): 103 to 404 s each on 16 vCPUs (AMD EPYC, Intel Xeon).", "levels of the glass in our DFT code, once with HSE06 and twice with dielectric-dependent PBE0, 6 runs (131 atoms): 139 to 274 s each on 16 vCPUs (AMD EPYC).", "melt and quench of the insulator on the channel with PET-MAD, 10 runs (301 atoms): 587 to 1,867 s each on 16 vCPUs (AMD EPYC, Intel Xeon).", "r²SCAN relaxation of the stack in our DFT code, 10 runs (397 atoms): 137 to 647 s each on 16 vCPUs (Intel Xeon)."]}